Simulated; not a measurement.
{"formula": "Cr(BF4)2", "space_group": "C2/m", "property": "magnetic ordering temperature, exchange couplings and magnons", "method": {"name": "r²SCAN+U+rVV10 (U = 1 eV on Cr) fit to collinear orders' energies, with a classical Monte Carlo", "program": "The DFT code and UppASD 6.0.2", "known_error": "On oxides and fluorides with a U it was mostly too low, and came within a quarter of the measured ordering temperature for 7 of 9 in our first test but only 1 of 11 in a second, where it gave 0.1 to 2 times the measured one, and it was far too high for a ferromagnetic iodide."}, "notes": ["These values belong to the calculated collinear order, which may well not be the real one, and another order would have others.", "The couplings are from the energies of collinear orders, with the relaxed crystal held. 10 runs were made, in cells of up to 22 atoms. The k-meshes have 32 to 40 points.", "They are fitted to E = −Σ J e·e over pairs of unit vectors, so a positive J favours parallel spins. There are 5 couplings, out to 7.4 Å, which take in those of longer bonds. They have as many terms as there are energies, so nothing tests the fit.", "The magnons are from linear spin-wave theory without anisotropy.", "The Curie–Weiss temperature is much rougher than an ordering temperature, and can have the wrong sign where couplings compete.", "A coupling's neighbours are the number of such pairs that an atom of its first site has, on average.", "With the same couplings, quantum spins S would have mean-field and Curie–Weiss temperatures (S + 1)/S times as large as these classical ones.", "With a U the couplings and magnons may still be too strong. Classical spins order too low, which can hide that in the temperature.", "The remaining notes are on the crystal's structure and ground state.", "In our tests on five chlorides and bromides, the gap in r²SCAN with a U was up to 1.5 eV too narrow. We have tested no fluoride, whose gap may be several eV too narrow.", "r²SCAN+U+rVV10 can choose the wrong magnetic order, or give one to a crystal that really has none."], "caution": "The crystal's structure or ground state is in some doubt; see the notes after the results.", "values": {"neel_temperature_K": 0.71, "mean_field_temperature_K": 1.8, "curie_weiss_temperature_K": -1.7, "model_keeps_the_order": true, "magnon_bandwidth_meV": 0.24, "fastest_magnon_speed_km_per_s": 0.16, "slowest_magnon_speed_km_per_s": 0.02, "mean_spins_with_what_they_induce_μB": {"Cr": 4.0}, "chief_couplings": [{"pair": "Cr–Cr", "distance_Å": 4.85, "neighbours": 2, "spins": "opposed", "J_meV": -0.21}, {"pair": "Cr–Cr", "distance_Å": 5.53, "neighbours": 4, "spins": "opposed", "J_meV": -0.01}, {"pair": "Cr–Cr", "distance_Å": 5.62, "neighbours": 2, "spins": "parallel", "J_meV": 0.0}, {"pair": "Cr–Cr", "distance_Å": 6.43, "neighbours": 4, "spins": "parallel", "J_meV": 0.0}, {"pair": "Cr–Cr", "distance_Å": 7.43, "neighbours": 4, "spins": "opposed", "J_meV": 0.0}]}, "structure": {"cell": {"a": 9.531, "b": 5.623, "c": 4.85, "beta": 106.05}, "sites": [["Cr", "2a", 0, 0, 0], ["B", "4i", 0.1995, 0, 0.6711], ["F", "4i", 0.1605, 0, 0.3599], ["F", "4i", 0.3466, 0, 0.77], ["F", "8j", 0.1321, 0.1974, 0.76]], "relaxed_in": "r²SCAN+U+rVV10 (U = 1 eV on Cr)", "starting_structure": "a calculated one from the Alexandria database"}, "ground_state": {"method": "r²SCAN+U+rVV10", "program": "dft", "energy_above_hull_meV_per_atom": 38, "magnetic_order": "antiferromagnetic", "kind_of_order_is_decided_in_this_method": false}, "notes_on_the_results": {"notes": ["All of one atom's couplings add up to: Cr +0.46 meV. In such a sum each counts as positive where it favours this order. In the model, parallel spins lie 0.45 meV per spin above this order, with the structure held.", "In the model this order is stable against every small turn, so no spiral, canting or other order lies lower.", "The remaining notes are on the crystal's structure and ground state.", "The crystal lies 38 meV per atom above another structure of this formula, one from our own calculations in space group C2/m too but with its atoms arranged differently.", "The magnetic order is undecided, since the lowest states are too close to rank with confidence.", "The gap depends on the order: in r²SCAN+U+rVV10 and on the same k-points, another state, with a net moment of 4.0 μB per formula unit, has a gap that is 0.05 eV narrower."]}, "run_times": {"this_property": ["r²SCAN+U+rVV10 single point, 10 runs (22 atoms, spin-polarised): from 6 s (32 k-points) to 10 s (40 k-points) on 16 vCPUs, summing to 80 s.", "UppASD, classical Heisenberg Monte Carlo temperature scan with the model's ground state and spin waves (2 spins and 16 couplings per cell, supercells of some thousands of spins): 18 s on 16 vCPUs (AMD EPYC).", "Together these used 26 vCPU-minutes."]}}